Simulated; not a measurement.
{"formula": "Ca3AuIn3Ge2", "space_group": "P-62m", "property": "electron–phonon coupling and superconductivity", "method": {"name": "Harmonic phonons and their coupling to the electrons by linear response in PBEsol, with spin–orbit coupling, and then the isotropic Eliashberg equations, with an assumed μ* of 0.13, the conventional value (arXiv:cond-mat/9604124), which we take at the phonons' root mean square energy", "program": "dft", "known_error": "In our tests on 11 heavy superconductors it gave 0.4 to 3.4 times the measured transition temperatures, and typically 0.8 times."}, "notes": ["The mesh of phonons stands for a supercell 13 Å wide. The electrons' smearing of 0.4 eV, with which the phonons were calculated, can hide a weak charge-density wave. For the sums over the Fermi surface, the phonons and their coupling were interpolated onto a much denser mesh.", "With an eighth of the points on the mesh for the Fermi surface, λ comes out within 1%. The full mesh's density of states is within 3% of the converged one. The phonons' own mesh wasn't refined. At q = (0, 0, 0.5) and q = (0.5, 0, 0.5) in the reciprocal axes of the cell that is given, where a distortion would double the primitive cell, the phonons are merely interpolated, so an instability there could be missed.", "A transition temperature of zero means that none was found down to 0.1 K.", "It's in PBEsol since we don't run r²SCAN's linear response with spin–orbit coupling."], "caution": "Some of these results are doubtful; see the notes after them.", "values": {"electron_phonon_coupling_lambda": 0.17, "lambda_by_the_element_that_moves": {"Ca": 0.04, "Au": 0.02, "In": 0.06, "Ge": 0.04}, "three_lowest_branches_share_of_lambda_percent": 18, "most_strongly_coupled_share_of_the_zone_that_gives_half_of_lambda_percent": 39, "superconducting_temperature_K": 0.0, "superconducting_temperature_at_other_mu_star_K": {"0.10": 0, "0.16": 0}, "superconducting_temperature_anisotropic_K": 0.0, "sommerfeld_coefficient_with_phonon_enhancement_mJ_per_K2_per_mol_of_formula_units": 4.7, "states_of_both_spins_at_fermi_level_per_eV_per_atom": 0.19, "plasma_energy_eV": 2.9, "root_mean_square_fermi_speed_1e6_m_per_s": 0.62, "coupling_weighted_logarithmic_mean_phonon_energy_meV": 13, "coupling_weighted_root_mean_square_phonon_energy_meV": 16, "lambda_times_mean_square_phonon_energy_meV2": 40, "phonon_energy_below_which_half_of_lambda_lies_meV": 13, "highest_phonon_energy_meV": 25}, "structure": {"cell": {"a": 7.385, "c": 4.482}, "sites": [["Ca", "3f", 0.4175, 0, 0], ["Au", "1a", 0, 0, 0], ["In", "3g", 0.751, 0, 0.5], ["Ge", "2d", "1/3", "2/3", 0.5]], "relaxed_in": "r²SCAN", "starting_structure": "a calculated one from the Alexandria database"}, "ground_state": {"method": "r²SCAN", "program": "dft", "energy_above_hull_meV_per_atom": 0, "magnetic_order": "none"}, "notes_on_the_results": {"notes": ["The values aren't for the structure given, but for the one to which it relaxes again in PBEsol without spin–orbit coupling, where its volume is 2.6% smaller."]}, "run_times": {"this_property": ["PBEsol single point, 2 runs (9 atoms): 5 s (45 k-points) and 16 s (539 k-points) on 4 vCPUs (Intel Xeon).", "PBEsol relaxation (9 atoms, 225 k-points, 6 steps): 16 s on 4 vCPUs (Intel Xeon).", "PBEsol+SOC DFPT electron–phonon coupling with its ground state, Boltzmann resistivity and Eliashberg equations (9 atoms, 96 k-points, 12-point q-mesh, 2,592-point fine k- and q-mesh): 17 min on 60 vCPUs (Intel Xeon).", "Together these used 17 vCPU-hours."]}}